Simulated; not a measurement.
{"series": "on α-cristobalite SiO₂(101) with 4.9 single silanols per nm²: first ZnMe₂ binds at O–H and loses Me as CH₄; then H₂O replaces the grafted group's Me with OH, releasing CH₄; and in this step HfL₄ binds at the grafted group's O–H and loses L as HL", "what_changes": "the ligand L", "about": "These values are gathered from the members' own records, and the series may have further members that aren't given here. A pair of members is compared in the methods that have both. The methods disagree on it if two put it in opposite orders, each by more than any stated margin, and it's otherwise too close to tell if one is within that margin. Signs are counted likewise. A percentage is null where the mean size is within the margin. Agreement between methods doesn't show that they're right.", "quantities": [{"quantity": "the barrier from the lowest earlier minimum on the surface to the saddle, in eV", "methods_and_checks": ["Plane-wave PAW DFT on slabs in the DFT code, with no zero-point terms. A learned potential proposed the structures, r²SCAN+rVV10 converged them, and any other method is a single point on those. This sort of step missed our check against measurements. Against 4 measured apparent activation energies, of silanes with silica's OH and of water with Al–CH₃, with zero-point terms added, r²SCAN+rVV10 was off by 0.27 eV on average (31% of their mean size), and too low in 2. On the same structures the error was 0.26 eV (30%) in HSE06-D3(BJ), 0.28 eV (33%) in rev-vdW-DF2, 0.48 eV (56%) in RPBE. Of 5 differences over 0.3 eV between those cases, r²SCAN+rVV10 had the right sign in 3, and was off by 0.45 eV (55%) on average. One reference was measured in supercritical CO₂, and one is our slope through two measured rates. No barrier of a metal precursor, or on a nitride, was checked. As a rough test of energies, one molecule's ligand exchanges in r²SCAN+rVV10 released this share of a whole cycle's measured heat, which includes the film's condensation: 72% for Al₂O₃. RPBE has no dispersion term, so can put a state that dispersion binds, as it does a large adsorbed molecule, far too high. The methods' agreement is therefore also counted without it."], "members": [{"member": "Cl", "note": "Its own record lists a doubt. It counts from a metastable form of the surface, which other members may not. Its largest rise ends at a product far above its lowest. In such a lowest product the bridging O usually keeps an H, and the graft can gain a further bond to the surface, which the value includes.", "r²SCAN+rVV10": 1.34, "HSE06-D3(BJ)": 1.39, "rev-vdW-DF2": 1.24, "RPBE": 1.23, "ωB97M-V": 1.52}, {"member": "NMe₂", "note": "Its own record lists a doubt. It counts from a metastable form of the surface, which other members may not. Its largest rise ends at a product far above its lowest. In such a lowest product the bridging O usually keeps an H, and the graft can gain a further bond to the surface, which the value includes.", "r²SCAN+rVV10": 0.46, "HSE06-D3(BJ)": 0.45, "rev-vdW-DF2": 0.41, "RPBE": 0.31, "ωB97M-V": 0.57}], "agreement": {"margin": 0.03, "all methods but RPBE": {"on_each_member's_sign": {"agree": 2, "disagree": 0}, "on_each_pair's_order": {"agree": 1, "disagree": 0}}, "all methods": {"on_each_member's_sign": {"agree": 2, "disagree": 0}, "on_each_pair's_order": {"agree": 1, "disagree": 0}}, "HSE06-D3(BJ) against r²SCAN+rVV10": {"on_each_member's_sign": {"agree": 2, "disagree": 0}, "on_each_pair's_order": {"agree": 1, "disagree": 0}, "mean_difference": 0.02, "mean_absolute_difference_as_percent_of_the_mean_size": 3.3, "mean_absolute_difference_in_changes_between_members_as_percent_of_their_mean_size": 6.8}, "rev-vdW-DF2 against r²SCAN+rVV10": {"on_each_member's_sign": {"agree": 2, "disagree": 0}, "on_each_pair's_order": {"agree": 1, "disagree": 0}, "mean_difference": -0.075, "mean_absolute_difference_as_percent_of_the_mean_size": 8.3, "mean_absolute_difference_in_changes_between_members_as_percent_of_their_mean_size": 5.7}, "ωB97M-V against r²SCAN+rVV10": {"on_each_member's_sign": {"agree": 2, "disagree": 0}, "on_each_pair's_order": {"agree": 1, "disagree": 0}, "mean_difference": 0.145, "mean_absolute_difference_as_percent_of_the_mean_size": 16.1, "mean_absolute_difference_in_changes_between_members_as_percent_of_their_mean_size": 8.0}, "RPBE against r²SCAN+rVV10": {"on_each_member's_sign": {"agree": 2, "disagree": 0}, "on_each_pair's_order": {"agree": 1, "disagree": 0}, "mean_difference": -0.13, "mean_absolute_difference_as_percent_of_the_mean_size": 14.4, "mean_absolute_difference_in_changes_between_members_as_percent_of_their_mean_size": 4.5}}}, {"quantity": "the largest rise on the whole way from the reactants to the products, any desorption included, in eV", "methods_and_checks": ["Plane-wave PAW DFT on slabs in the DFT code, with no zero-point terms. A learned potential proposed the structures, r²SCAN+rVV10 converged them, and any other method is a single point on those. This sort of step missed our check against measurements. Against 4 measured apparent activation energies, of silanes with silica's OH and of water with Al–CH₃, with zero-point terms added, r²SCAN+rVV10 was off by 0.27 eV on average (31% of their mean size), and too low in 2. On the same structures the error was 0.26 eV (30%) in HSE06-D3(BJ), 0.28 eV (33%) in rev-vdW-DF2, 0.48 eV (56%) in RPBE. Of 5 differences over 0.3 eV between those cases, r²SCAN+rVV10 had the right sign in 3, and was off by 0.45 eV (55%) on average. One reference was measured in supercritical CO₂, and one is our slope through two measured rates. No barrier of a metal precursor, or on a nitride, was checked. As a rough test of energies, one molecule's ligand exchanges in r²SCAN+rVV10 released this share of a whole cycle's measured heat, which includes the film's condensation: 72% for Al₂O₃. RPBE has no dispersion term, so can put a state that dispersion binds, as it does a large adsorbed molecule, far too high. The methods' agreement is therefore also counted without it."], "members": [{"member": "Cl", "note": "Its own record lists a doubt. It counts from a metastable form of the surface, which other members may not. Its largest rise ends at a product far above its lowest. In such a lowest product the bridging O usually keeps an H, and the graft can gain a further bond to the surface, which the value includes.", "r²SCAN+rVV10": 1.63, "HSE06-D3(BJ)": 1.65, "rev-vdW-DF2": 1.46, "RPBE": 1.23, "ωB97M-V": 1.62}, {"member": "NMe₂", "note": "Its own record lists a doubt. It counts from a metastable form of the surface, which other members may not. Its largest rise ends at a product far above its lowest. In such a lowest product the bridging O usually keeps an H, and the graft can gain a further bond to the surface, which the value includes.", "r²SCAN+rVV10": 1.31, "HSE06-D3(BJ)": 1.24, "rev-vdW-DF2": 1.16, "RPBE": 0.31, "ωB97M-V": 1.36}], "agreement": {"margin": 0.03, "all methods but RPBE": {"on_each_member's_sign": {"agree": 2, "disagree": 0}, "on_each_pair's_order": {"agree": 1, "disagree": 0}}, "all methods": {"on_each_member's_sign": {"agree": 2, "disagree": 0}, "on_each_pair's_order": {"agree": 1, "disagree": 0}}, "HSE06-D3(BJ) against r²SCAN+rVV10": {"on_each_member's_sign": {"agree": 2, "disagree": 0}, "on_each_pair's_order": {"agree": 1, "disagree": 0}, "mean_difference": -0.025, "mean_absolute_difference_as_percent_of_the_mean_size": 3.1, "mean_absolute_difference_in_changes_between_members_as_percent_of_their_mean_size": 28.1}, "rev-vdW-DF2 against r²SCAN+rVV10": {"on_each_member's_sign": {"agree": 2, "disagree": 0}, "on_each_pair's_order": {"agree": 1, "disagree": 0}, "mean_difference": -0.16, "mean_absolute_difference_as_percent_of_the_mean_size": 10.9, "mean_absolute_difference_in_changes_between_members_as_percent_of_their_mean_size": 6.2}, "ωB97M-V against r²SCAN+rVV10": {"on_each_member's_sign": {"agree": 2, "disagree": 0}, "on_each_pair's_order": {"agree": 1, "disagree": 0}, "mean_difference": 0.02, "mean_absolute_difference_as_percent_of_the_mean_size": 2.0, "mean_absolute_difference_in_changes_between_members_as_percent_of_their_mean_size": 18.7}, "RPBE against r²SCAN+rVV10": {"on_each_member's_sign": {"agree": 2, "disagree": 0}, "on_each_pair's_order": {"agree": 1, "disagree": 0}, "mean_difference": -0.7, "mean_absolute_difference_as_percent_of_the_mean_size": 47.6, "mean_absolute_difference_in_changes_between_members_as_percent_of_their_mean_size": 187.5}}}, {"quantity": "the saddle's energy from the gas, in eV", "methods_and_checks": ["Plane-wave PAW DFT on slabs in the DFT code, with no zero-point terms. A learned potential proposed the structures, r²SCAN+rVV10 converged them, and any other method is a single point on those. This sort of step missed our check against measurements. Against 4 measured apparent activation energies, of silanes with silica's OH and of water with Al–CH₃, with zero-point terms added, r²SCAN+rVV10 was off by 0.27 eV on average (31% of their mean size), and too low in 2. On the same structures the error was 0.26 eV (30%) in HSE06-D3(BJ), 0.28 eV (33%) in rev-vdW-DF2, 0.48 eV (56%) in RPBE. Of 5 differences over 0.3 eV between those cases, r²SCAN+rVV10 had the right sign in 3, and was off by 0.45 eV (55%) on average. One reference was measured in supercritical CO₂, and one is our slope through two measured rates. No barrier of a metal precursor, or on a nitride, was checked. As a rough test of energies, one molecule's ligand exchanges in r²SCAN+rVV10 released this share of a whole cycle's measured heat, which includes the film's condensation: 72% for Al₂O₃. RPBE has no dispersion term, so can put a state that dispersion binds, as it does a large adsorbed molecule, far too high. The methods' agreement is therefore also counted without it."], "members": [{"member": "Cl", "note": "Its own record lists a doubt. It counts from a metastable form of the surface, which other members may not. Its largest rise ends at a product far above its lowest. In such a lowest product the bridging O usually keeps an H, and the graft can gain a further bond to the surface, which the value includes.", "r²SCAN+rVV10": -0.63, "HSE06-D3(BJ)": -0.69, "rev-vdW-DF2": -0.44, "RPBE": 0.26, "ωB97M-V": -0.52}, {"member": "NMe₂", "note": "Its own record lists a doubt. It counts from a metastable form of the surface, which other members may not. Its largest rise ends at a product far above its lowest. In such a lowest product the bridging O usually keeps an H, and the graft can gain a further bond to the surface, which the value includes.", "r²SCAN+rVV10": -1.61, "HSE06-D3(BJ)": -1.55, "rev-vdW-DF2": -1.34, "RPBE": 0.11, "ωB97M-V": -1.57}], "agreement": {"margin": 0.03, "all methods but RPBE": {"on_each_member's_sign": {"agree": 2, "disagree": 0}, "on_each_pair's_order": {"agree": 1, "disagree": 0}}, "all methods": {"on_each_member's_sign": {"agree": 0, "disagree": 2}, "on_each_pair's_order": {"agree": 1, "disagree": 0}}, "HSE06-D3(BJ) against r²SCAN+rVV10": {"on_each_member's_sign": {"agree": 2, "disagree": 0}, "on_each_pair's_order": {"agree": 1, "disagree": 0}, "mean_difference": 0.0, "mean_absolute_difference_as_percent_of_the_mean_size": 5.4, "mean_absolute_difference_in_changes_between_members_as_percent_of_their_mean_size": 12.2}, "rev-vdW-DF2 against r²SCAN+rVV10": {"on_each_member's_sign": {"agree": 2, "disagree": 0}, "on_each_pair's_order": {"agree": 1, "disagree": 0}, "mean_difference": 0.23, "mean_absolute_difference_as_percent_of_the_mean_size": 20.5, "mean_absolute_difference_in_changes_between_members_as_percent_of_their_mean_size": 8.2}, "ωB97M-V against r²SCAN+rVV10": {"on_each_member's_sign": {"agree": 2, "disagree": 0}, "on_each_pair's_order": {"agree": 1, "disagree": 0}, "mean_difference": 0.075, "mean_absolute_difference_as_percent_of_the_mean_size": 6.7, "mean_absolute_difference_in_changes_between_members_as_percent_of_their_mean_size": 7.1}, "RPBE against r²SCAN+rVV10": {"on_each_member's_sign": {"agree": 0, "disagree": 2}, "on_each_pair's_order": {"agree": 1, "disagree": 0}, "mean_difference": 1.31, "mean_absolute_difference_as_percent_of_the_mean_size": 116.5, "mean_absolute_difference_in_changes_between_members_as_percent_of_their_mean_size": 84.7}}}, {"quantity": "the adsorption energy, in eV", "methods_and_checks": ["Plane-wave PAW DFT on slabs in the DFT code, with no zero-point terms. A learned potential proposed the structures, r²SCAN+rVV10 converged them, and any other method is a single point on those. This sort of step missed our check against measurements. Against 4 measured apparent activation energies, of silanes with silica's OH and of water with Al–CH₃, with zero-point terms added, r²SCAN+rVV10 was off by 0.27 eV on average (31% of their mean size), and too low in 2. On the same structures the error was 0.26 eV (30%) in HSE06-D3(BJ), 0.28 eV (33%) in rev-vdW-DF2, 0.48 eV (56%) in RPBE. Of 5 differences over 0.3 eV between those cases, r²SCAN+rVV10 had the right sign in 3, and was off by 0.45 eV (55%) on average. One reference was measured in supercritical CO₂, and one is our slope through two measured rates. No barrier of a metal precursor, or on a nitride, was checked. As a rough test of energies, one molecule's ligand exchanges in r²SCAN+rVV10 released this share of a whole cycle's measured heat, which includes the film's condensation: 72% for Al₂O₃. RPBE has no dispersion term, so can put a state that dispersion binds, as it does a large adsorbed molecule, far too high. The methods' agreement is therefore also counted without it."], "members": [{"member": "Cl", "note": "Its own record lists a doubt. It counts from a metastable form of the surface, which other members may not. Its largest rise ends at a product far above its lowest. In such a lowest product the bridging O usually keeps an H, and the graft can gain a further bond to the surface, which the value includes.", "r²SCAN+rVV10": -1.97, "HSE06-D3(BJ)": -2.08, "rev-vdW-DF2": -1.68, "RPBE": -0.97, "ωB97M-V": -2.04}, {"member": "NMe₂", "note": "Its own record lists a doubt. It counts from a metastable form of the surface, which other members may not. Its largest rise ends at a product far above its lowest. In such a lowest product the bridging O usually keeps an H, and the graft can gain a further bond to the surface, which the value includes.", "r²SCAN+rVV10": -2.07, "HSE06-D3(BJ)": -2.0, "rev-vdW-DF2": -1.75, "RPBE": -0.2, "ωB97M-V": -2.14}], "agreement": {"margin": 0.03, "all methods but RPBE": {"on_each_member's_sign": {"agree": 2, "disagree": 0}, "on_each_pair's_order": {"agree": 0, "disagree": 1}}, "all methods": {"on_each_member's_sign": {"agree": 2, "disagree": 0}, "on_each_pair's_order": {"agree": 0, "disagree": 1}}, "HSE06-D3(BJ) against r²SCAN+rVV10": {"on_each_member's_sign": {"agree": 2, "disagree": 0}, "on_each_pair's_order": {"agree": 0, "disagree": 1}, "mean_difference": -0.02, "mean_absolute_difference_as_percent_of_the_mean_size": 4.5, "mean_absolute_difference_in_changes_between_members_as_percent_of_their_mean_size": 180.0}, "rev-vdW-DF2 against r²SCAN+rVV10": {"on_each_member's_sign": {"agree": 2, "disagree": 0}, "on_each_pair's_order": {"agree": 1, "disagree": 0}, "mean_difference": 0.305, "mean_absolute_difference_as_percent_of_the_mean_size": 15.1, "mean_absolute_difference_in_changes_between_members_as_percent_of_their_mean_size": 30.0}, "ωB97M-V against r²SCAN+rVV10": {"on_each_member's_sign": {"agree": 2, "disagree": 0}, "on_each_pair's_order": {"agree": 1, "disagree": 0}, "mean_difference": -0.07, "mean_absolute_difference_as_percent_of_the_mean_size": 3.5, "mean_absolute_difference_in_changes_between_members_as_percent_of_their_mean_size": 0.0}, "RPBE against r²SCAN+rVV10": {"on_each_member's_sign": {"agree": 2, "disagree": 0}, "on_each_pair's_order": {"agree": 0, "disagree": 1}, "mean_difference": 1.44, "mean_absolute_difference_as_percent_of_the_mean_size": 71.0, "mean_absolute_difference_in_changes_between_members_as_percent_of_their_mean_size": 870.0}}}, {"quantity": "the reaction energy, in eV", "methods_and_checks": ["Plane-wave PAW DFT on slabs in the DFT code, with no zero-point terms. A learned potential proposed the structures, r²SCAN+rVV10 converged them, and any other method is a single point on those. This sort of step missed our check against measurements. Against 4 measured apparent activation energies, of silanes with silica's OH and of water with Al–CH₃, with zero-point terms added, r²SCAN+rVV10 was off by 0.27 eV on average (31% of their mean size), and too low in 2. On the same structures the error was 0.26 eV (30%) in HSE06-D3(BJ), 0.28 eV (33%) in rev-vdW-DF2, 0.48 eV (56%) in RPBE. Of 5 differences over 0.3 eV between those cases, r²SCAN+rVV10 had the right sign in 3, and was off by 0.45 eV (55%) on average. One reference was measured in supercritical CO₂, and one is our slope through two measured rates. No barrier of a metal precursor, or on a nitride, was checked. As a rough test of energies, one molecule's ligand exchanges in r²SCAN+rVV10 released this share of a whole cycle's measured heat, which includes the film's condensation: 72% for Al₂O₃. RPBE has no dispersion term, so can put a state that dispersion binds, as it does a large adsorbed molecule, far too high. The methods' agreement is therefore also counted without it."], "members": [{"member": "Cl", "note": "Its own record lists a doubt. It counts from a metastable form of the surface, which other members may not. Its largest rise ends at a product far above its lowest. In such a lowest product the bridging O usually keeps an H, and the graft can gain a further bond to the surface, which the value includes.", "r²SCAN+rVV10": -1.11, "HSE06-D3(BJ)": -1.16, "rev-vdW-DF2": -0.85, "RPBE": -0.27, "ωB97M-V": -1.25}, {"member": "NMe₂", "note": "Its own record lists a doubt. It counts from a metastable form of the surface, which other members may not. In RPBE another of its products lies lower. Its largest rise ends at a product far above its lowest. In such a lowest product the bridging O usually keeps an H, and the graft can gain a further bond to the surface, which the value includes.", "r²SCAN+rVV10": -2.38, "HSE06-D3(BJ)": -2.24, "rev-vdW-DF2": -1.99, "RPBE": -0.58, "ωB97M-V": -2.49}], "agreement": {"margin": 0.03, "all methods but RPBE": {"on_each_member's_sign": {"agree": 2, "disagree": 0}, "on_each_pair's_order": {"agree": 1, "disagree": 0}}, "all methods": {"on_each_member's_sign": {"agree": 2, "disagree": 0}, "on_each_pair's_order": {"agree": 1, "disagree": 0}}, "HSE06-D3(BJ) against r²SCAN+rVV10": {"on_each_member's_sign": {"agree": 2, "disagree": 0}, "on_each_pair's_order": {"agree": 1, "disagree": 0}, "mean_difference": 0.045, "mean_absolute_difference_as_percent_of_the_mean_size": 5.4, "mean_absolute_difference_in_changes_between_members_as_percent_of_their_mean_size": 15.0}, "rev-vdW-DF2 against r²SCAN+rVV10": {"on_each_member's_sign": {"agree": 2, "disagree": 0}, "on_each_pair's_order": {"agree": 1, "disagree": 0}, "mean_difference": 0.325, "mean_absolute_difference_as_percent_of_the_mean_size": 18.6, "mean_absolute_difference_in_changes_between_members_as_percent_of_their_mean_size": 10.2}, "ωB97M-V against r²SCAN+rVV10": {"on_each_member's_sign": {"agree": 2, "disagree": 0}, "on_each_pair's_order": {"agree": 1, "disagree": 0}, "mean_difference": -0.125, "mean_absolute_difference_as_percent_of_the_mean_size": 7.2, "mean_absolute_difference_in_changes_between_members_as_percent_of_their_mean_size": 2.4}, "RPBE against r²SCAN+rVV10": {"on_each_member's_sign": {"agree": 2, "disagree": 0}, "on_each_pair's_order": {"agree": 1, "disagree": 0}, "mean_difference": 1.32, "mean_absolute_difference_as_percent_of_the_mean_size": 75.6, "mean_absolute_difference_in_changes_between_members_as_percent_of_their_mean_size": 75.6}}}]}